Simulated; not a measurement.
{"series": "The ions of AuClₙ, in the gas", "what_changes": "the number of Cl ligands, n", "about": "These values are gathered from the members' own records, and the series may have further members that aren't given here. A pair of members is compared in the methods that have both. The methods disagree on it if two put it in opposite orders, each by more than any stated margin, and it's otherwise too close to tell if one is within that margin. Signs are counted likewise. A percentage is null where the mean size is within the margin. Agreement between methods doesn't show that they're right.", "quantities": [{"quantity": "the vertical ionisation energy, in eV", "methods_and_checks": ["Single points in PySCF, in a triple-zeta basis with diffuse functions (quadruple zeta for CCSD(T)), on ωB97X-D3(BJ) structures, with a shared spin–orbit shift and, unless the value is vertical, zero-point energy. A member may never have been made. The check that follows covers only the members that are marked as within it. On 24 measured vertical ionisation energies of transition metals' compounds (d⁰ and d¹⁰ halides and oxides, metallocenes and two carbonyls), ωB97M-V is off by a mean of 0.22 eV (2.3%), which passes the limit of 5% that was set beforehand, as do its trends."], "members": [{"member": "AuCl", "note": "The spin–orbit shift, which is only rough for a transition metal's ions, is 0.15 eV for this value.", "ωB97M-V": 10.28, "PBE0-D3(BJ)": 10.27, "r²SCAN-D4": 10.27, "B2GP-PLYP-D3(BJ)": 10.39, "CCSD(T)": 10.39}, {"member": "AuCl2", "ωB97M-V": 10.84, "PBE0-D3(BJ)": 10.71, "r²SCAN-D4": 10.44, "B2GP-PLYP-D3(BJ)": 10.91, "CCSD(T)": 10.83}, {"member": "AuCl3", "note": "In the reference determinant of B2GP-PLYP-D3(BJ), AuCl3⁺ at the neutral's structure is a mixture of spins (⟨S²⟩ is 1.12, against 0.75 for a pure doublet), which makes B2GP-PLYP-D3(BJ) less sure. In PBE0-D3(BJ) and r²SCAN-D4, AuCl3⁺ at the neutral's structure slid away from the electronic state that it started in.", "ωB97M-V": 11.02, "PBE0-D3(BJ)": 10.69, "r²SCAN-D4": 10.44, "B2GP-PLYP-D3(BJ)": 11.05, "CCSD(T)": 10.94}], "agreement": {"margin": 0.05, "all methods": {"on_each_member's_sign": {"agree": 3, "disagree": 0}, "on_each_pair's_order": {"agree": 2, "disagree": 0, "too_close_to_tell": 1}}, "PBE0-D3(BJ) against ωB97M-V": {"on_each_member's_sign": {"agree": 3, "disagree": 0}, "on_each_pair's_order": {"agree": 2, "disagree": 0, "too_close_to_tell": 1}, "mean_difference": -0.157, "mean_absolute_difference_as_percent_of_the_mean_size": 1.5, "mean_absolute_difference_in_changes_between_members_as_percent_of_their_mean_size": 43.2}, "r²SCAN-D4 against ωB97M-V": {"on_each_member's_sign": {"agree": 3, "disagree": 0}, "on_each_pair's_order": {"agree": 2, "disagree": 0, "too_close_to_tell": 1}, "mean_difference": -0.33, "mean_absolute_difference_as_percent_of_the_mean_size": 3.1, "mean_absolute_difference_in_changes_between_members_as_percent_of_their_mean_size": 77.0}, "B2GP-PLYP-D3(BJ) against ωB97M-V": {"on_each_member's_sign": {"agree": 3, "disagree": 0}, "on_each_pair's_order": {"agree": 3, "disagree": 0}, "mean_difference": 0.07, "mean_absolute_difference_as_percent_of_the_mean_size": 0.7, "mean_absolute_difference_in_changes_between_members_as_percent_of_their_mean_size": 10.8}, "CCSD(T) against ωB97M-V": {"on_each_member's_sign": {"agree": 3, "disagree": 0}, "on_each_pair's_order": {"agree": 3, "disagree": 0}, "mean_difference": 0.00667, "mean_absolute_difference_as_percent_of_the_mean_size": 0.6, "mean_absolute_difference_in_changes_between_members_as_percent_of_their_mean_size": 25.7}}}, {"quantity": "the adiabatic ionisation energy, in eV", "methods_and_checks": ["Single points in PySCF, in a triple-zeta basis with diffuse functions (quadruple zeta for CCSD(T)), on ωB97X-D3(BJ) structures, with a shared spin–orbit shift and, unless the value is vertical, zero-point energy. A member may never have been made. Each ion has the lowest form that any start reached. Other isomers weren't searched for, and may lie lower. The check that follows covers only the members that are marked as within it. On 23 measured adiabatic ionisation energies of transition metals' compounds (small oxides, carbonyls, Cp compounds and three monofluorides), ωB97M-V is off by a mean of 0.22 eV (2.9%), which passes the limit of 5% that was set beforehand, as do its trends."], "members": [{"member": "AuCl", "note": "The spin–orbit shift, which is only rough for a transition metal's ions, is 0.14 eV for this value.", "ωB97M-V": 10.28, "PBE0-D3(BJ)": 10.27, "r²SCAN-D4": 10.28, "B2GP-PLYP-D3(BJ)": 10.39, "CCSD(T)": 10.39}, {"member": "AuCl2", "note": "The singlet of AuCl2⁺ lies too close to its triplet to be sure of its spin.", "ωB97M-V": 10.83, "PBE0-D3(BJ)": 10.71, "r²SCAN-D4": 10.45, "B2GP-PLYP-D3(BJ)": 10.91, "CCSD(T)": 10.84}, {"member": "AuCl3", "note": "AuCl3⁺ has 1 stretched or broken Au–Cl bond (3.44 Å) and 1 new Cl–Cl contact at a bonding distance (1.99 Å). So this value isn't comparable with an intact ion's.", "ωB97M-V": 9.9, "PBE0-D3(BJ)": 9.96, "r²SCAN-D4": 10.13, "B2GP-PLYP-D3(BJ)": 10.12, "CCSD(T)": 10.06}], "agreement": {"margin": 0.05, "all methods": {"on_each_member's_sign": {"agree": 3, "disagree": 0}, "on_each_pair's_order": {"agree": 3, "disagree": 0}}, "PBE0-D3(BJ) against ωB97M-V": {"on_each_member's_sign": {"agree": 3, "disagree": 0}, "on_each_pair's_order": {"agree": 3, "disagree": 0}, "mean_difference": -0.0233, "mean_absolute_difference_as_percent_of_the_mean_size": 0.6, "mean_absolute_difference_in_changes_between_members_as_percent_of_their_mean_size": 19.4}, "r²SCAN-D4 against ωB97M-V": {"on_each_member's_sign": {"agree": 3, "disagree": 0}, "on_each_pair's_order": {"agree": 3, "disagree": 0}, "mean_difference": -0.05, "mean_absolute_difference_as_percent_of_the_mean_size": 2.0, "mean_absolute_difference_in_changes_between_members_as_percent_of_their_mean_size": 65.6}, "B2GP-PLYP-D3(BJ) against ωB97M-V": {"on_each_member's_sign": {"agree": 3, "disagree": 0}, "on_each_pair's_order": {"agree": 3, "disagree": 0}, "mean_difference": 0.137, "mean_absolute_difference_as_percent_of_the_mean_size": 1.3, "mean_absolute_difference_in_changes_between_members_as_percent_of_their_mean_size": 15.1}, "CCSD(T) against ωB97M-V": {"on_each_member's_sign": {"agree": 3, "disagree": 0}, "on_each_pair's_order": {"agree": 3, "disagree": 0}, "mean_difference": 0.0933, "mean_absolute_difference_as_percent_of_the_mean_size": 0.9, "mean_absolute_difference_in_changes_between_members_as_percent_of_their_mean_size": 16.1}}}, {"quantity": "the adiabatic electron affinity, in eV", "methods_and_checks": ["Single points in PySCF, in a triple-zeta basis with diffuse functions (quadruple zeta for CCSD(T)), on ωB97X-D3(BJ) structures, with a shared spin–orbit shift and, unless the value is vertical, zero-point energy. A member may never have been made. Each ion has the lowest form that any start reached. Other isomers weren't searched for, and may lie lower. The check that follows covers only the members that are marked as within it. On 36 measured adiabatic electron affinities of transition metals' compounds (mostly oxides and carbonyls, with only two halides), ωB97M-V is off by a mean of 0.20 eV (9.8%), which passes the limit of 12% that was set beforehand, as do its trends."], "members": [{"member": "AuCl", "note": "It's within the check.", "ωB97M-V": 2.02, "PBE0-D3(BJ)": 2.11, "r²SCAN-D4": 2.27, "B2GP-PLYP-D3(BJ)": 2.13, "CCSD(T)": 2.15}, {"member": "AuCl2", "note": "It's within the check.", "ωB97M-V": 4.55, "PBE0-D3(BJ)": 4.24, "r²SCAN-D4": 4.04, "B2GP-PLYP-D3(BJ)": 4.47, "CCSD(T)": 4.57}, {"member": "AuCl3", "note": "It's within the check.", "ωB97M-V": 4.61, "PBE0-D3(BJ)": 4.45, "r²SCAN-D4": 4.36, "B2GP-PLYP-D3(BJ)": 4.45, "CCSD(T)": 4.48}], "agreement": {"margin": 0.05, "all methods": {"on_each_member's_sign": {"agree": 3, "disagree": 0}, "on_each_pair's_order": {"agree": 2, "disagree": 1}}, "PBE0-D3(BJ) against ωB97M-V": {"on_each_member's_sign": {"agree": 3, "disagree": 0}, "on_each_pair's_order": {"agree": 3, "disagree": 0}, "mean_difference": -0.127, "mean_absolute_difference_as_percent_of_the_mean_size": 5.0, "mean_absolute_difference_in_changes_between_members_as_percent_of_their_mean_size": 15.4}, "r²SCAN-D4 against ωB97M-V": {"on_each_member's_sign": {"agree": 3, "disagree": 0}, "on_each_pair's_order": {"agree": 3, "disagree": 0}, "mean_difference": -0.17, "mean_absolute_difference_as_percent_of_the_mean_size": 9.0, "mean_absolute_difference_in_changes_between_members_as_percent_of_their_mean_size": 29.3}, "B2GP-PLYP-D3(BJ) against ωB97M-V": {"on_each_member's_sign": {"agree": 3, "disagree": 0}, "on_each_pair's_order": {"agree": 2, "disagree": 0, "too_close_to_tell": 1}, "mean_difference": -0.0433, "mean_absolute_difference_as_percent_of_the_mean_size": 3.1, "mean_absolute_difference_in_changes_between_members_as_percent_of_their_mean_size": 10.4}, "CCSD(T) against ωB97M-V": {"on_each_member's_sign": {"agree": 3, "disagree": 0}, "on_each_pair's_order": {"agree": 2, "disagree": 1}, "mean_difference": 0.00667, "mean_absolute_difference_as_percent_of_the_mean_size": 2.5, "mean_absolute_difference_in_changes_between_members_as_percent_of_their_mean_size": 10.0}}}, {"quantity": "the peak of the total cross section for ionisation by electrons, in Å²", "methods_and_checks": ["The binary-encounter-Bethe (BEB) model, on PySCF's Hartree–Fock orbitals with its threshold moved to DFT's ionisation energy, or on G₀W₀'s levels from ωB97X-D3(BJ). Both have core potentials beyond Ne. On 1 measured peak cross section of a transition metal's compound, BEB on Hartree–Fock's levels is off by 0.30 Å² (2.0%), but that is too few to judge."], "members": [{"member": "AuCl", "BEB on Hartree–Fock's levels": 9.38, "BEB on G₀W₀'s levels": 10.3}, {"member": "AuCl2", "BEB on Hartree–Fock's levels": 10.6, "BEB on G₀W₀'s levels": 12.7}, {"member": "AuCl3", "BEB on Hartree–Fock's levels": 13.5, "BEB on G₀W₀'s levels": 15.7}], "agreement": {"BEB on G₀W₀'s levels against BEB on Hartree–Fock's levels": {"on_each_member's_sign": {"agree": 3, "disagree": 0}, "on_each_pair's_order": {"agree": 3, "disagree": 0}, "mean_difference": 1.74, "mean_absolute_difference_as_percent_of_the_mean_size": 15.6, "mean_absolute_difference_in_changes_between_members_as_percent_of_their_mean_size": 31.1}}}, {"quantity": "the mean static electronic polarisability, in Å³", "methods_and_checks": ["ωB97M-V without its VV10 term, in PySCF, with all electrons in x2c-TZVPPall and diffuse functions. The polarisability is the electronic part alone, from the dipole in small static fields. The check that follows covers only the members that are marked as within it. On 16 measured polarisabilities (of hydrides, halides, three metallocenes and OsO4), ωB97M-V is off by a mean of 0.31 Å³ (3.6%), which passes the limit of 6% that was set beforehand, as do its trends."], "members": [{"member": "AuCl", "ωB97M-V": 6.71}, {"member": "AuCl2", "ωB97M-V": 13.6}, {"member": "AuCl3", "ωB97M-V": 13.0}]}]}